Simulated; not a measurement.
{"series": "Ir(CH2CHCH2)(CO)3* + O* → Ir(CH2CHCH)(CO)3* + OH* on Ir(211)", "what_changes": "the layer that covers the face", "about": "These values are gathered from the members' own records, and the series may have further members that aren't given here. A pair of members is compared in the methods that have both. The methods disagree on it if two put it in opposite orders, each by more than any stated margin, and it's otherwise too close to tell if one is within that margin. Signs are counted likewise. A percentage is null where the mean size is within the margin. Agreement between methods doesn't show that they're right.", "quantities": [{"quantity": "the top above the reactants, in eV", "methods_and_checks": ["Plane-wave PAW DFT. rev-vdW-DF2 made the structures and vibrations, from starts that learned potentials proposed, and r²SCAN+rVV10, optB88-vdW and RPBE are single points on those structures. optB88-vdW is close kin to rev-vdW-DF2, so their agreement shows little. RPBE has no dispersion, so it binds large fragments too weakly, to the slab and to each other. A star marks what is adsorbed. Energies are electronic, with no zero-point energy unless they say so. PET-MAD ran with D3 dispersion. A covered cell keeps its whole layer, and no barrier to getting through that is counted. Against 15 barriers of small molecules on Ru, Rh, Ir and NiAl, derived from measurements (three are those of functionals that match molecular beams, one of them RPBE), the mean absolute error was 0.41 eV (46% of the mean size) in rev-vdW-DF2, 0.50 (55%) in r²SCAN+rVV10, 0.35 (39%) in optB88-vdW and 0.16 (18%) in RPBE. On average rev-vdW-DF2 put the 7 from the gas 0.56 eV (77%) too low, the 5 splittings on the surface 0.29 eV (31%) too low and the 3 recombinations 0.28 eV (22%) too high. In rev-vdW-DF2, 29 differences between them of over 0.2 eV (0.87 on average) were 58% off, and 86% had the right sign. So rev-vdW-DF2 missed our pass mark (0.2 eV and 25%, with differences under 50% off and 85% right in sign). RPBE met it. Trends between faces are barely tested. No measured case had a halogen, a precursor or a large ligand, or was on Mo or a silicide. That check is of clean faces. Among spectators only two values were checked, water's binding among O on Ru and CO's barrier to burning among O on Rh (with 0.44 of a layer, against the measured 0.5), and the mean absolute error was 0.18 eV (20% of the mean size) in rev-vdW-DF2, 0.33 (37%) in r²SCAN+rVV10, 0.18 (21%) in optB88-vdW and 0.27 (30%) in RPBE. These are too few for a pass."], "members": [{"member": "none", "note": "On the lowest proposed path DFT couldn't converge this step's saddle, so the barrier is only an estimate, which may be too high or too low.", "r²SCAN+rVV10": 1.82, "RPBE": 1.7}, {"member": "O*, 14 in the cell, or 7.7 a nm²", "note": "On the lowest proposed path DFT couldn't converge this step's saddle, so the barrier is only an estimate, which may be too high or too low. Its own record lists doubts.", "rev-vdW-DF2": 1.06, "r²SCAN+rVV10": 0.96, "optB88-vdW": 1.14, "RPBE": 1.3}]}]}